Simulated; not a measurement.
{"formula": "La3BiN", "space_group": "Pm-3m", "property": "electric field gradients and quadrupole couplings", "method": {"name": "r²SCAN+rVV10", "program": "dft", "known_error": "In our tests on 74 crystals, 83 quadrupole couplings of various elements lay typically 10% from the measured ones, and within 25% four times in five, though small ones can be far off."}, "notes": ["The gradients are for atoms at rest. Vzz is the tensor's principal value of largest size. A coupling is the size of eQVzz/h, for the isotope's tabulated quadrupole moment Q (Stone, IAEA, INDC(NDS)-0833, 2021).", "Spin–orbit coupling is left out, which can move the gradients at and beside Bi. In our tests it moved some heavy elements' by next to nothing, and Bi's in Bi₂Se₃ by over half."], "values": {"sites": {"La": {"Vzz_1e21_V_per_m2": -31.2, "asymmetry": 0.0, "Vzz_axis": "along ⟨100⟩ (towards a neighbouring N)", "isotope": "139La", "quadrupole_coupling_size_MHz": 155, "highest_NQR_line_MHz": 33.3}, "Bi": {"Vzz_1e21_V_per_m2": 0.0}, "N": {"Vzz_1e21_V_per_m2": 0.0}}}, "structure": {"cell": {"a": 5.092}, "sites": [["La", "3c", 0, 0.5, 0.5], ["Bi", "1a", 0, 0, 0], ["N", "1b", 0.5, 0.5, 0.5]], "relaxed_in": "r²SCAN+rVV10", "starting_structure": "a calculated one, made by putting other elements into a structure from the Materials Project or the Crystallography Open Database and relaxing it with the learned potential PET-OMat"}, "ground_state": {"method": "r²SCAN+rVV10", "program": "dft", "energy_above_hull_meV_per_atom": 36, "magnetic_order": "none"}, "notes_on_the_results": {"notes": ["Among the atoms of La, Vzz lies along 3 different directions.", "The remaining notes are on the crystal's structure and ground state.", "Another structure of this formula, one from OQMD in space group P6_3/mmc, lies 17 meV per atom below the crystal."]}, "run_times": {"this_property": ["r²SCAN+rVV10 single point with electric field gradients, 2 runs (5 atoms): 23 s (1,458 k-points) and 29 s (3,456 k-points) on 4 vCPUs (Intel Xeon)."]}}